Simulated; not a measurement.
{"formula": "Li3Bi2PuS6", "space_group": "C2/m", "property": "effective masses", "method": {"name": "r²SCAN without spin–orbit coupling or phonons, as the bare bands' conductivity masses, averaged over each edge's carriers at 300 K", "program": "The DFT code and BoltzTraP2 26.3.1"}, "notes": ["A carrier's mass is the harmonic mean over directions.", "The distance to the next band is the least at one k-point, among the states within 0.1 eV of the edge.", "The masses are averaged over magnetic domains.", "The moments are held in their order, which a real crystal may have lost at 300 K. Another order, even of nearly the same energy, can halve or double a heavy mass.", "Values are capped at 50 mₑ. A heavier mass is only rough, and the interpolation's noise can make it far too light.", "In reality an actinide's 5f bands are much changed by spin–orbit coupling and by correlation, which are left out, so the figures for any edge that is made of them are only a rough guide.", "The remaining notes are on the crystal's structure and ground state.", "A partly filled 5f shell has several states in r²SCAN, and a calculation can end in one that is up to 0.1 eV per atom above the lowest, with another gap and another ranking of the magnetic orders.", "r²SCAN puts the filled 5f levels of plutonium too high and the empty ones too low, so the real gap may be much wider than r²SCAN's.", "The ground state's two gaps alone don't show whether spin–orbit coupling has inverted the bands.", "With spin–orbit coupling a gap in r²SCAN is usually too narrow, unless the bands are inverted, so it needn't be nearer the real one than the gap without.", "r²SCAN can choose the wrong magnetic order, or give one to a crystal that really has none."], "caution": "Some of these results are doubtful; see the notes after them.", "values": {"electron_mass_mₑ": 7.9, "electron_masses_by_direction_mₑ": {"along b": 5.2, "at 4° from a": 6.5, "at 4° from the normal to the ab plane": 28}, "electron_density_of_states_mass_mₑ": 5.5, "effective_density_of_conduction_states_at_300_K_per_cm3": 3.2e+20, "distance_to_the_next_conduction_band_of_its_spin_eV": 0.01, "hole_mass_mₑ": "over 50", "hole_masses_by_direction_mₑ": {"at 3° from c": "over 50", "at 3° from the normal to the bc plane": "over 50", "along b": "over 50"}, "hole_density_of_states_mass_mₑ": 24, "effective_density_of_valence_states_at_300_K_per_cm3": 3e+21, "distance_to_the_next_valence_band_of_its_spin_eV": 0.14}, "structure": {"cell": {"a": 6.905, "b": 11.979, "c": 6.676, "beta": 110}, "sites": [["Li", "2a", 0, 0, 0], ["Li", "4g", 0, 0.3203, 0], ["Bi", "4h", 0, 0.1653, 0.5], ["Pu", "2d", 0, 0.5, 0.5], ["S", "4i", 0.2529, 0, 0.7569], ["S", "8j", 0.2479, 0.1659, 0.2408]], "relaxed_in": "r²SCAN", "starting_structure": "a calculated one from the Alexandria database"}, "ground_state": {"method": "r²SCAN", "program": "dft", "energy_above_hull_meV_per_atom": 3, "magnetic_order": "antiferromagnetic"}, "notes_on_the_results": {"notes": ["Holes: 440 mₑ at 3° from c, 1700 at 3° from the normal to the bc plane and 3300 along b, with a harmonic mean of 940. Their density-of-states mass, with all bands and valleys, is 24.4 mₑ. At the edge's own wavevector, the next band of its spin lies 0.14 eV lower. Among the states within 0.1 eV of the edge, that vertical distance is no smaller.", "HSE06 puts a band edge in another valley, so the masses may differ from these.", "The gap of these bands, 0.99 eV, is well under HSE06's, 2.51, so their edges may be other states than the real ones, or have other shapes.", "The magnetic cell is twice as large as the crystal's primitive cell. That folds the bands, so the next band can be the same one, brought from another wavevector.", "A check of the slopes at some points suggests that the interpolation makes the electrons about 12% too heavy.", "The remaining notes are on the crystal's structure and ground state.", "The ground state's moments on plutonium are the spins alone, without the orbital moments that spin–orbit coupling brings. The real moments on plutonium, and their order, may be quite different, or they may vanish.", "In its magnetic order, a distortion shifts atoms by up to 0.02 Å, which is averaged out in the structure that is given."], "on_the_method": {"known_error": "We have no test on magnets or on bands as narrow as its electrons' and holes', whose masses depend strongly on the functional, and whose real carriers often hop as small polarons."}}, "run_times": {"this_property": ["r²SCAN single point with band energies, 5 runs (24 atoms, 96 k-points, spin-polarised): from 79 s (bands at 55 k-points) to 5.9 min (bands at 320 k-points) on 16 vCPUs, summing to 19 min.", "BoltzTraP2, band interpolation and Boltzmann transport (24 atoms, 12 bands, 240 irreducible k-points): 5 s on 4 vCPUs (Intel Xeon).", "Together these used 5.1 vCPU-hours."]}}